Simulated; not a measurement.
{"series": "Ions by the loss of I from GaIX2, in the gas", "what_changes": "the ligand X", "about": "These values are gathered from the members' own records, and the series may have further members that aren't given here. A pair of members is compared in the methods that have both. The methods disagree on it if two put it in opposite orders, each by more than any stated margin, and it's otherwise too close to tell if one is within that margin. Signs are counted likewise. A percentage is null where the mean size is within the margin. Agreement between methods doesn't show that they're right.", "quantities": [{"quantity": "the threshold at 0 K of dissociative attachment, with the electron on what is lost, in eV", "methods_and_checks": ["A threshold is the least energy that an electron has to bring for the parts at rest, with no barrier or resonance calculated, and a negative one means that the step gives out energy. Single points in PySCF, in a triple-zeta basis with diffuse functions (quadruple zeta for CCSD(T)), on ωB97X-D3(BJ) structures, with a shared spin–orbit shift and, unless the value is vertical, zero-point energy. A member may never have been made. Each ion has the lowest form that any start reached. Other isomers weren't searched for, and may lie lower. Thresholds of attachment aren't checked against measurements."], "members": [{"member": "e⁻ + GaH2I → GaH2 + I⁻ (X = H)", "ωB97M-V": 0.27, "PBE0-D3(BJ)": 0.32, "r²SCAN-D4": 0.27, "B2GP-PLYP-D3(BJ)": 0.4, "CCSD(T)": 0.31}, {"member": "e⁻ + GaMe2I → GaMe2 + I⁻ (X = Me)", "ωB97M-V": 0.43, "PBE0-D3(BJ)": 0.47, "r²SCAN-D4": 0.41, "B2GP-PLYP-D3(BJ)": 0.56, "CCSD(T)": 0.48}, {"member": "e⁻ + GaF2I → GaF2 + I⁻ (X = F)", "ωB97M-V": -0.1, "PBE0-D3(BJ)": -0.05, "r²SCAN-D4": -0.1, "B2GP-PLYP-D3(BJ)": 0.05, "CCSD(T)": 0.01}, {"member": "e⁻ + GaCl2I → GaCl2 + I⁻ (X = Cl)", "ωB97M-V": -0.11, "PBE0-D3(BJ)": -0.07, "r²SCAN-D4": -0.13, "B2GP-PLYP-D3(BJ)": 0.03, "CCSD(T)": -0.03}, {"member": "e⁻ + GaBr2I → GaBr2 + I⁻ (X = Br)", "ωB97M-V": -0.18, "PBE0-D3(BJ)": -0.13, "r²SCAN-D4": -0.2, "B2GP-PLYP-D3(BJ)": -0.03, "CCSD(T)": -0.1}], "agreement": {"margin": 0.05, "all methods": {"on_each_member's_sign": {"agree": 2, "disagree": 0, "too_close_to_tell": 3}, "on_each_pair's_order": {"agree": 9, "disagree": 0, "too_close_to_tell": 1}}, "PBE0-D3(BJ) against ωB97M-V": {"on_each_member's_sign": {"agree": 4, "disagree": 0, "too_close_to_tell": 1}, "on_each_pair's_order": {"agree": 9, "disagree": 0, "too_close_to_tell": 1}, "mean_difference": 0.046, "mean_absolute_difference_as_percent_of_the_mean_size": 21.1, "mean_absolute_difference_in_changes_between_members_as_percent_of_their_mean_size": 1.9}, "r²SCAN-D4 against ωB97M-V": {"on_each_member's_sign": {"agree": 5, "disagree": 0}, "on_each_pair's_order": {"agree": 9, "disagree": 0, "too_close_to_tell": 1}, "mean_difference": -0.012, "mean_absolute_difference_as_percent_of_the_mean_size": 5.5, "mean_absolute_difference_in_changes_between_members_as_percent_of_their_mean_size": 3.8}, "B2GP-PLYP-D3(BJ) against ωB97M-V": {"on_each_member's_sign": {"agree": 2, "disagree": 0, "too_close_to_tell": 3}, "on_each_pair's_order": {"agree": 9, "disagree": 0, "too_close_to_tell": 1}, "mean_difference": 0.14, "mean_absolute_difference_as_percent_of_the_mean_size": 64.2, "mean_absolute_difference_in_changes_between_members_as_percent_of_their_mean_size": 3.7}, "CCSD(T) against ωB97M-V": {"on_each_member's_sign": {"agree": 3, "disagree": 0, "too_close_to_tell": 2}, "on_each_pair's_order": {"agree": 9, "disagree": 0, "too_close_to_tell": 1}, "mean_difference": 0.072, "mean_absolute_difference_as_percent_of_the_mean_size": 33.0, "mean_absolute_difference_in_changes_between_members_as_percent_of_their_mean_size": 10.6}}}, {"quantity": "the threshold at 0 K of dissociative ionisation, in eV", "methods_and_checks": ["A threshold is the least energy that an electron has to bring for the parts at rest, with no barrier or resonance calculated, and a negative one means that the step gives out energy. Single points in PySCF, in a triple-zeta basis with diffuse functions (quadruple zeta for CCSD(T)), on ωB97X-D3(BJ) structures, with a shared spin–orbit shift and, unless the value is vertical, zero-point energy. A member may never have been made. Each ion has the lowest form that any start reached. Other isomers weren't searched for, and may lie lower. The check that follows covers only the members that are marked as within it. On 16 measured thresholds of dissociative ionisation (of halomethanes, three hydrides and three carbonyls), ωB97M-V is off by a mean of 0.25 eV (2.1%), which passes the limit of 3% that was set beforehand, as do its trends."], "members": [{"member": "e⁻ + GaH2I → GaH2⁺ + I + 2 e⁻ (X = H)", "ωB97M-V": 10.15, "PBE0-D3(BJ)": 10.33, "r²SCAN-D4": 10.44, "B2GP-PLYP-D3(BJ)": 10.27, "CCSD(T)": 10.25}, {"member": "e⁻ + GaMe2I → GaMe2⁺ + I + 2 e⁻ (X = Me)", "ωB97M-V": 9.24, "PBE0-D3(BJ)": 9.35, "r²SCAN-D4": 9.42, "B2GP-PLYP-D3(BJ)": 9.35, "CCSD(T)": 9.37}, {"member": "e⁻ + GaF2I → GaF2⁺ + I + 2 e⁻ (X = F)", "ωB97M-V": 12.09, "PBE0-D3(BJ)": 12.22, "r²SCAN-D4": 12.29, "B2GP-PLYP-D3(BJ)": 12.2, "CCSD(T)": 12.18}, {"member": "e⁻ + GaCl2I → GaCl2⁺ + I + 2 e⁻ (X = Cl)", "ωB97M-V": 10.94, "PBE0-D3(BJ)": 11.07, "r²SCAN-D4": 11.14, "B2GP-PLYP-D3(BJ)": 11.05, "CCSD(T)": 11.03}, {"member": "e⁻ + GaBr2I → GaBr2⁺ + I + 2 e⁻ (X = Br)", "ωB97M-V": 10.57, "PBE0-D3(BJ)": 10.69, "r²SCAN-D4": 10.75, "B2GP-PLYP-D3(BJ)": 10.66, "CCSD(T)": 10.64}], "agreement": {"margin": 0.05, "all methods": {"on_each_member's_sign": {"agree": 5, "disagree": 0}, "on_each_pair's_order": {"agree": 10, "disagree": 0}}, "PBE0-D3(BJ) against ωB97M-V": {"on_each_member's_sign": {"agree": 5, "disagree": 0}, "on_each_pair's_order": {"agree": 10, "disagree": 0}, "mean_difference": 0.134, "mean_absolute_difference_as_percent_of_the_mean_size": 1.3, "mean_absolute_difference_in_changes_between_members_as_percent_of_their_mean_size": 2.3}, "r²SCAN-D4 against ωB97M-V": {"on_each_member's_sign": {"agree": 5, "disagree": 0}, "on_each_pair's_order": {"agree": 10, "disagree": 0}, "mean_difference": 0.21, "mean_absolute_difference_as_percent_of_the_mean_size": 2.0, "mean_absolute_difference_in_changes_between_members_as_percent_of_their_mean_size": 3.7}, "B2GP-PLYP-D3(BJ) against ωB97M-V": {"on_each_member's_sign": {"agree": 5, "disagree": 0}, "on_each_pair's_order": {"agree": 10, "disagree": 0}, "mean_difference": 0.108, "mean_absolute_difference_as_percent_of_the_mean_size": 1.0, "mean_absolute_difference_in_changes_between_members_as_percent_of_their_mean_size": 0.9}, "CCSD(T) against ωB97M-V": {"on_each_member's_sign": {"agree": 5, "disagree": 0}, "on_each_pair's_order": {"agree": 10, "disagree": 0}, "mean_difference": 0.096, "mean_absolute_difference_as_percent_of_the_mean_size": 0.9, "mean_absolute_difference_in_changes_between_members_as_percent_of_their_mean_size": 2.0}}}, {"quantity": "the threshold at 0 K of dissociative attachment, with the electron on what remains, in eV", "methods_and_checks": ["A threshold is the least energy that an electron has to bring for the parts at rest, with no barrier or resonance calculated, and a negative one means that the step gives out energy. Single points in PySCF, in a triple-zeta basis with diffuse functions (quadruple zeta for CCSD(T)), on ωB97X-D3(BJ) structures, with a shared spin–orbit shift and, unless the value is vertical, zero-point energy. A member may never have been made. Each ion has the lowest form that any start reached. Other isomers weren't searched for, and may lie lower. Thresholds of attachment aren't checked against measurements."], "members": [{"member": "e⁻ + GaH2I → GaH2⁻ + I (X = H)", "ωB97M-V": 2.01, "PBE0-D3(BJ)": 2.17, "r²SCAN-D4": 2.17, "B2GP-PLYP-D3(BJ)": 2.24, "CCSD(T)": 2.06}, {"member": "e⁻ + GaMe2I → GaMe2⁻ + I (X = Me)", "ωB97M-V": 2.38, "PBE0-D3(BJ)": 2.56, "r²SCAN-D4": 2.53, "B2GP-PLYP-D3(BJ)": 2.54, "CCSD(T)": 2.37}, {"member": "e⁻ + GaF2I → GaF2⁻ + I (X = F)", "ωB97M-V": -0.1, "PBE0-D3(BJ)": 0.13, "r²SCAN-D4": 0.14, "B2GP-PLYP-D3(BJ)": 0.13, "CCSD(T)": 0.05}, {"member": "e⁻ + GaCl2I → GaCl2⁻ + I (X = Cl)", "ωB97M-V": -0.3, "PBE0-D3(BJ)": -0.08, "r²SCAN-D4": -0.07, "B2GP-PLYP-D3(BJ)": -0.08, "CCSD(T)": -0.19}, {"member": "e⁻ + GaBr2I → GaBr2⁻ + I (X = Br)", "ωB97M-V": -0.42, "PBE0-D3(BJ)": -0.2, "r²SCAN-D4": -0.19, "B2GP-PLYP-D3(BJ)": -0.19, "CCSD(T)": -0.32}], "agreement": {"margin": 0.05, "all methods": {"on_each_member's_sign": {"agree": 4, "disagree": 1}, "on_each_pair's_order": {"agree": 10, "disagree": 0}}, "PBE0-D3(BJ) against ωB97M-V": {"on_each_member's_sign": {"agree": 4, "disagree": 1}, "on_each_pair's_order": {"agree": 10, "disagree": 0}, "mean_difference": 0.202, "mean_absolute_difference_as_percent_of_the_mean_size": 19.4, "mean_absolute_difference_in_changes_between_members_as_percent_of_their_mean_size": 2.3}, "r²SCAN-D4 against ωB97M-V": {"on_each_member's_sign": {"agree": 4, "disagree": 1}, "on_each_pair's_order": {"agree": 10, "disagree": 0}, "mean_difference": 0.202, "mean_absolute_difference_as_percent_of_the_mean_size": 19.4, "mean_absolute_difference_in_changes_between_members_as_percent_of_their_mean_size": 3.2}, "B2GP-PLYP-D3(BJ) against ωB97M-V": {"on_each_member's_sign": {"agree": 4, "disagree": 1}, "on_each_pair's_order": {"agree": 10, "disagree": 0}, "mean_difference": 0.214, "mean_absolute_difference_as_percent_of_the_mean_size": 20.5, "mean_absolute_difference_in_changes_between_members_as_percent_of_their_mean_size": 1.9}, "CCSD(T) against ωB97M-V": {"on_each_member's_sign": {"agree": 4, "disagree": 0, "too_close_to_tell": 1}, "on_each_pair's_order": {"agree": 10, "disagree": 0}, "mean_difference": 0.08, "mean_absolute_difference_as_percent_of_the_mean_size": 8.1, "mean_absolute_difference_in_changes_between_members_as_percent_of_their_mean_size": 4.8}}}]}